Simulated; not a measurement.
{"formula": "KAuC2", "space_group": "P4/mmm", "property": "elastic stiffness", "method": {"name": "r²SCAN, from the stresses under strains of about 1% with the atoms relaxed, at 0 K", "program": "dft", "known_error": "In our tests of r²SCAN on semiconductors and insulators without moments, the bulk modulus was typically 6% from the measured one (167 crystals), and the shear modulus 4%, mostly too high (57)."}, "notes": ["The constants are the independent ones, in Voigt's notation, with x along a and y in the plane of a and b.", "The first three moduli are a polycrystal's, as Hill's means of Reuss's and Voigt's bounds, and they give the sound speeds and the Debye temperature. The hydrostatic bulk modulus is a single crystal's, in the limit of zero pressure. The minimum conductivity is Cahill's estimate of what vibrations alone would carry in the same solid fully disordered, at high temperature, and isn't the crystal's.", "An elastically stable crystal can still have unstable vibrations.", "The values leave out spin–orbit coupling.", "The remaining notes are on the crystal's structure and ground state.", "In an intermetallic compound, boride, carbide or silicide of a transition metal, the gap in r²SCAN can be too wide as well as too narrow.", "With spin–orbit coupling a gap in r²SCAN is usually too narrow, so it needn't be nearer the real one than the gap without."], "caution": "Some of these results are doubtful; see the notes after them.", "values": {"bulk_modulus_GPa": 40.1, "shear_modulus_GPa": 19.3, "young_modulus_GPa": 49.9, "poisson_ratio": 0.29, "elastically_stable": true, "elastic_constants_GPa": {"C11": 29.5, "C12": 15.6, "C13": 1.1, "C33": 433, "C44": 1.4, "C66": 16.9}, "density_g_per_cm3": 4.6, "hydrostatic_bulk_modulus_GPa": 21.5, "bulk_modulus_bounds_GPa": [21.5, 58.6], "shear_modulus_bounds_GPa": [3.1, 35.6], "universal_anisotropy_index": 55, "bulk_over_shear_modulus": 2.08, "young_moduli_along_x_y_z_GPa": [21.2, 21.2, 433], "linear_compressibilities_along_x_y_z_per_TPa": [22.1, 22.1, 2.2], "longitudinal_sound_speed_km_per_s": 3.78, "transverse_sound_speed_km_per_s": 2.05, "mean_sound_speed_km_per_s": 2.29, "debye_temperature_K": 238, "minimum_lattice_thermal_conductivity_W_per_m_K": 0.53}, "structure": {"cell": {"a": 4.251, "c": 5.193}, "sites": [["K", "1a", 0, 0, 0], ["Au", "1d", 0.5, 0.5, 0.5], ["C", "2h", 0.5, 0.5, 0.1193]], "relaxed_in": "r²SCAN", "starting_structure": "a calculated one from the Materials Project"}, "ground_state": {"method": "r²SCAN", "program": "dft", "energy_above_hull_meV_per_atom": 310, "magnetic_order": "none"}, "notes_on_the_results": {"notes": ["The crystal is so anisotropic that its polycrystal's moduli are only a rough guide.", "Its softest strain costs so little that a small error could make it unstable, so the shear modulus, and all that follows from that, is rough."]}, "run_times": {"this_property": ["r²SCAN relaxation in a fixed cell for the elastic constants, 4 runs (4 atoms, 192 k-points, 4 steps): 11 to 25 s each on 4 vCPUs (Intel Xeon), summing to 60 s."]}}